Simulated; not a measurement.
{"material": "amorphous Si₅₅Al₄₅ oxynitride with 46% N", "family": "silicate glasses and oxynitrides", "design": {"base": "Si", "second": "Al", "second_percent": 45, "third": null, "third_percent": 0, "fourth": null, "fourth_percent": 0, "nitrogen": 46}, "nominal_atomic_percent": {"Al": 18.42, "N": 27.17, "O": 31.9, "Si": 22.51}, "method": "The learned potential PET-MAD-S 1.6 cooled 6 melts of about 102 atoms (starting temperature 3900 to 4200 K) at 85 to 92 K/ps, with its pressure corrected to DFT's, to 45% of their starting temperature, and then to 300 K in a few ps. r²SCAN+rVV10 then relaxed each glass's atoms and volume at 0 K. Springs kept the hot anions from pairing. So fast a quench leaves more disorder than a real glass has, and the composition may really crystallise or unmix. VASP then calculated the cells in r²SCAN+rVV10 at one k-point, without spin. A cell counts as relaxed if no force is over 0.15 eV/Å. A learned potential proposes how the ions follow a strain or a field, and directions in which it slides are pinned. That can leave one cell's modulus a fifth too high. The moduli are Voigt's averages, an upper bound. Neighbours are counted within 1.32 times the cation's usual distance to its three nearest anions, and their means are over the cations. The mean bond length averages each kind of bond's median. The formation energy is from the elements' crystals and molecules, whose runs had their own cutoff and k-meshes, with no correction. The electrons' responses are plain r²SCAN's. The spectrum is of independent electrons on a finer mesh, with the empty bands raised by HSE06's shift. Tauc's line is fitted where α is 30,000 to 200,000 per cm, and no gap is given where it ends well below the cells' lowest transitions. The index is at 633 nm, from ε∞ in a finite field, with that spectrum's dispersion.", "check_against_measurements": {"summary": "Against measurements on dense films and bulk glasses of oxides and oxynitrides, this method's mean error, and its root-mean-square error in a change, were: density 1% low and 5% (45 cases); Young's modulus 18% low and 21% (29 cases); index 1% high and 3% (34 cases); dielectric constant κ 3% low and 37% (76 cases); Tauc gap 13% low and 23% (31 cases, and 1 with no value). Over amorphous materials of all sorts, they were 1% high and 2% for 50 bond lengths, and 1% high and 13% for 53 coordination numbers. No formation energy or thermal conductivity was compared.", "properties": {"density": {"bar": "met", "least_change_taken_as_resolved": "12%"}, "Young's modulus": {"bar": "missed, with an error in a change of 21% (23% among films), against a bar of 11% and 64% for predicting no change", "least_change_taken_as_resolved": "26%"}, "refractive index": {"bar": "missed, with an error in a change of 4.1% among films, against a bar of 3.5% and 19% for predicting no change", "least_change_taken_as_resolved": "7%"}, "dielectric constant κ": {"bar": "missed, with an error in a change of 37% (45% among films), against a bar of 15% and 90% for predicting no change", "least_change_taken_as_resolved": "45%"}, "Tauc gap": {"bar": "missed, with an error in a change of 23%, against a bar of 9% and 39% for predicting no change", "least_change_taken_as_resolved": "26%"}, "mean bond length": {"bar": "missed, with an error in a change of 2.7% among films, against a bar of 2% and 22% for predicting no change", "least_change_taken_as_resolved": "4%"}, "mean coordination number": {"bar": "missed, with an error in a change of 13% (15% among films), against a bar of 10% and 69% for predicting no change", "least_change_taken_as_resolved": "17%"}}}, "density_g_per_cm3": {"mean": 2.863, "standard_error": 0.032, "cells": 6}, "youngs_modulus_gpa": {"mean": 167.748, "standard_error": 3.195, "cells": 6}, "refractive_index": {"mean": 1.797, "standard_error": 0.009, "cells": 4}, "static_dielectric_constant": {"mean": 7.506, "standard_error": 0.193, "cells": 4}, "tauc_gap_ev": {"mean": 5.169, "standard_error": 0.111, "cells": 4}, "mean_coordination": {"mean": 4.088, "standard_error": 0.023, "cells": 6}, "mean_bond_length_angstrom": {"mean": 1.76, "standard_error": 0.003, "cells": 6}, "formation_energy_ev_per_atom": {"mean": -2.121, "standard_error": 0.01, "cells": 6}, "reuss_lower_bound_on_youngs_modulus_gpa": 161.594, "neighbours": {"Al": {"N": {"number": 2.08, "median_distance_angstrom": 1.877}, "O": {"number": 2.089, "median_distance_angstrom": 1.817}}, "N": {"Al": {"number": 1.404, "median_distance_angstrom": 1.877}, "Si": {"number": 1.843, "median_distance_angstrom": 1.72}}, "O": {"Al": {"number": 1.2, "median_distance_angstrom": 1.817}, "Si": {"number": 1.277, "median_distance_angstrom": 1.643}}, "Si": {"N": {"number": 2.217, "median_distance_angstrom": 1.72}, "O": {"number": 1.804, "median_distance_angstrom": 1.643}}}, "spectrum": {"note": "Near and below the gap it includes the defect states that so fast a quench leaves.", "photon_energy_ev": [4.2, 4.7, 5.2, 5.7, 6.2, 6.7, 7.2, 7.7, 8.2], "epsilon_2": [0.003, 0.038, 0.064, 0.18, 0.321, 0.64, 1.044, 1.501, 1.92]}, "notes_on_the_results": {"remarks": ["HSE06's highest filled and lowest empty levels at Γ, which may be a defect's, lie 4.45, 4.18, 4.30, 4.73 eV apart in the cells. It puts the six levels on each side of the gap 0.94 eV further apart, on average, than r²SCAN does.", "Tauc's line is fitted to the cells' mean r²SCAN spectrum of independent electrons, raised by that much, where α is 30,000 to 200,000 cm⁻¹. α first reaches 10,000 cm⁻¹ at 5.25 eV and 100,000 cm⁻¹ at 6.70 eV.", "The cells' own indices are 1.819, 1.780, 1.788, 1.799, and those cells' mean density is 2.873 g/cm³."]}, "run_times": ["melt and quench on the learned potential PET-MAD-S 1.6 (with VASP's single points, to correct its pressure), 6 runs (100 to 105 atoms): 5,376 to 6,246 s each on 4 vCPUs (AMD EPYC).", "r²SCAN+rVV10 relaxation in VASP, 6 runs (100 to 105 atoms): 241 to 412 s each on 16 vCPUs (AMD EPYC, Intel Xeon).", "r²SCAN response to a field in VASP, 4 runs (100 to 105 atoms): 430 to 1,194 s each on 16 vCPUs (AMD EPYC, Intel Xeon).", "r²SCAN+rVV10 force constants in VASP, 4 runs (100 to 105 atoms): 381 to 483 s each on 16 vCPUs (AMD EPYC, Intel Xeon).", "r²SCAN+rVV10 elastic constants in VASP, 6 runs (100 to 105 atoms): 684 to 1,093 s each on 16 vCPUs (AMD EPYC).", "HSE06 levels in VASP, 4 runs (100 to 105 atoms): 106 to 130 s each on 16 vCPUs (AMD EPYC, Intel Xeon).", "r²SCAN optical spectrum in VASP, 4 runs (100 to 105 atoms): 432 to 658 s each on 16 vCPUs (AMD EPYC, Intel Xeon)."]}